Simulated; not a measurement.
{"formula": "RbCaTiBr6", "space_group": "C2/c", "property": "refractive index and optical absorption", "method": {"name": "r²SCAN+U+rVV10 by independent particles, moved to HSE06's gap, without excitons, local fields, phonons or spin–orbit coupling", "program": "dft", "known_error": "We have no test on magnets, and in our tests on 54 other crystals with direct gaps over 1.2 eV, it missed the refractive index measured below the gap by 3% on average."}, "notes": ["In a magnet one shift for all transitions is crude, and those within an ion's own shell, which colour many such crystals, are missing.", "The onsets share the error of HSE06's gap. In our tests on 44 magnetic insulators of 3d metals, HSE06 missed the measured gap, mostly an edge of absorption, by 0.7 eV on average, and was usually too wide.", "Coordinates of k are in the reciprocal axes of the conventional cell.", "The remaining notes are on the crystal's structure and ground state.", "In our tests on five chlorides and bromides, the gap in r²SCAN with a U was up to 1.5 eV too narrow.", "r²SCAN+U+rVV10 can choose the wrong magnetic order, or give one to a crystal that really has none.", "A U can give moments to a compound with one d electron that really has none, as it does the metal SrVO₃, and VO₂, whose ions really pair.", "With a U, an order of the d orbitals can distort a crystal far more than it really does."], "caution": "Some of these results are doubtful; see the notes after them.", "structure": {"cell": {"a": 7.171, "b": 12.302, "c": 14.467, "beta": 90.43}, "sites": [["Rb", "4a", 0, 0, 0], ["Ca", "4e", 0, 0.3324, 0.25], ["Ti", "4e", 0, 0.6681, 0.25], ["Br", "8f", 0.1311, 0.4859, 0.8566], ["Br", "8f", 0.165, 0.1928, 0.8571], ["Br", "8f", 0.2058, 0.1766, 0.3565]], "relaxed_in": "r²SCAN+U+rVV10 (U = 1.4 eV on Ti)", "starting_structure": "a calculated one from the Alexandria database"}, "values": {"refractive_index_at_long_wavelengths": 1.77, "electronic_permittivity": 3.12, "refractive_index_at_589_nm": 1.81, "refractive_index_at_589_nm_by_polarisation": {"at 23° from c": 1.79, "at 24° from a": 1.82, "along b": 1.83}, "birefringence_at_long_wavelengths": 0.031, "birefringence_at_589_nm": 0.04, "abbe_number": null, "onset_of_direct_absorption_at_1_per_μm_eV": 2.81, "onset_above_band_gap_eV": 0.13, "onset_of_direct_absorption_at_10_per_μm_eV": 4.01, "direct_absorption_at_589_nm_per_μm": 0, "efficiency_of_an_ideal_solar_cell_0.5_μm_thick_by_direct_absorption_percent": 2.1}, "ground_state": {"method": "r²SCAN+U+rVV10", "program": "dft", "energy_above_hull_meV_per_atom": 35, "magnetic_order": "ferromagnetic", "kind_of_order_is_decided_in_this_method": false}, "notes_on_the_results": {"notes": ["Every transition is moved up by 0.94 eV, which makes the least direct gap 2.68 eV, as in HSE06. That is also its band gap.", "The transition across r²SCAN+U+rVV10's least direct gap, at the zone-boundary point k = (0, 1, 0), is forbidden or nearly so: its Kane energy 2|p|²/m is under 0.01 eV. The first transition at that point whose mean Kane energy is 1 eV or more lies 1.65 eV higher.", "Some polarisation reaches 1 per μm at 2.79 eV, but from 2.91 to 3.70 eV none does, and only at 3.92 eV do they all. The first polarisation lies along b and the last nearly perpendicular to the bc plane, 90° apart. In between, the strongest absorption falls back to 0.00 per μm, at 3.14 eV.", "Up to 10 eV, the mean ε₂, smoothed by 0.1 eV, has 5 peaks, of which the lowest in energy and the most prominent are 1.5 at 4.7 eV, 2.2 at 6.1 eV, 3.7 at 7.6 eV and 3.5 at 9.6 eV.", "The mean index rises by 0.0419 from 656 to 486 nm, for an Abbe number of 19.4, which doesn't count, since the crystal absorbs at or near those wavelengths.", "Sunlight (AM1.5G) offers 4.2 mA/cm² above the band gap of 2.68 eV, of which a film 500 nm thick on a mirror, with no reflection at its front, absorbs 1.0. With only the radiative loss of a perfect absorber with that gap, a film's efficiency would be 2.1%.", "A weaker band lies below the main absorption, and the onset at 1 per μm may be either's.", "The remaining notes are on the crystal's structure and ground state.", "The crystal's relaxation began in space group P-31c with 18 atoms in the primitive cell, and didn't keep that symmetry.", "The magnetic order is undecided, since the lowest states are too close to rank with confidence. The spins lie 7.1 Å or more apart and hardly couple, so they would be paramagnetic at all but the lowest temperatures."]}, "run_times": {"this_property": ["HSE06 single point with band energies (18 atoms, 12 k-points, bands at 3 k-points, spin-polarised): 25 s on 16 vCPUs (AMD EPYC).", "r²SCAN+U+rVV10 single point with independent-particle optics (18 atoms, 75 k-points, 203 bands, k·p interpolation between the k-points, spin-polarised): 1.8 min on 16 vCPUs (Intel Xeon).", "r²SCAN+U+rVV10 single point with independent-particle optics (18 atoms, 75 k-points, 1 k-point for the optics, 57 empty bands, spin-polarised): 60 s on 16 vCPUs (Intel Xeon).", "Together these used 52 vCPU-minutes."]}}